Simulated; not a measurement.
{"formula": "CdGaSbS", "space_group": "R3m", "property": "point defect", "of": {"defect": "Sb vacancy"}, "method": {"name": "r²SCAN+rVV10 supercell at one k-point, searched from several starting structures in PBEsol, corrected for its size, and set against HSE06's band edges", "program": "VASP 6.6.1, with our DFT code for the band edges and the permittivity, and pydefect 0.10.1 for the correction", "known_error": "Seven anion vacancies' levels were 0.6 eV from measured ones on average; formation energies were 0.5 eV off for Schottky and Frenkel pairs, nearly all in halides, and a like calculation of neutral oxygen vacancies was 0.8 eV off."}, "notes": ["Charges from +3 to −1 were calculated, in a supercell of 48 atoms whose images lie 11.2 Å apart. There, at one mean-value k-point, away from Γ, VASP relaxed 13 defect structures with PBEsol, and then, with r²SCAN+rVV10, the best at each charge that the defect held. A relaxation stops, often at its first step in the second functional, once it is predicted to gain under 4 meV more in the first or 8 meV in the second, and that gain is counted. One that runs out of steps may have up to 50 meV left. The size correction (after Kumagai and Oba) uses a static permittivity of 11.7 to 12.4 by axis.", "Only the nearest neighbours are listed, so longer bonds may be left out.", "The remaining notes are on the crystal's structure and ground state.", "Without spin–orbit coupling, a narrow gap in r²SCAN+rVV10 of a compound of Sb, Te, Hg or Tl can be too wide as well as too narrow.", "With spin–orbit coupling a gap in r²SCAN+rVV10 is usually too narrow, so it needn't be nearer the real one than the gap without."], "caution": "Some of these results are doubtful; see the notes after them.", "structure": {"cell": {"a": 4.239, "c": 20.65}, "sites": [["Cd", "3a", 0, 0, 0], ["Ga", "3a", 0, 0, 0.489], ["Sb", "3a", 0, 0, 0.8655], ["S", "3a", 0, 0, 0.3762]], "relaxed_in": "r²SCAN+rVV10", "starting_structure": "a calculated one, made by putting other elements into a structure from the Materials Project or the Crystallography Open Database and relaxing it with the learned potential PET-OMat"}, "values": {"host_band_gap_eV": 0.91, "stable_charges": [1, -1], "further_charges_may_be_stable": true, "transition_levels": [{"charges": "+1/-1", "above_valence_band_eV": 0.24, "below_conduction_band_eV": 0.67}], "formation_energy_with_fermi_level_at_valence_band_top_eV": {"+3": 2.85, "+1": 2.37, "0": 2.72, "-1": 2.85}, "formation_energy_with_fermi_level_in_mid_gap_eV": 2.4, "growth_for_these_energies": {"favours_the_defect": "most", "chemical_potentials_from_elements_at_0_K_eV": {"Sb": -0.41}, "in_equilibrium_with": ["the phases into which the crystal would decompose, in its place", "elemental Ga", "solid GaSb from the Materials Project"]}, "opposite_growth": {"chemical_potentials_from_elements_at_0_K_eV": {"Sb": 0.0}, "in_equilibrium_with": ["the phases into which the crystal would decompose, in its place", "elemental Sb"], "adds_to_formation_energy_eV": 0.41}, "capture_of_a_carrier": {"charge_before": 1, "captures": "electron", "zero_phonon_line_eV": 0.55, "relaxation_energy_eV": 0.57, "mean_phonon_energy_meV": 11, "huang_rhys_factor": 50.4, "classical_barrier_to_nonradiative_capture_eV": 0.0, "emission_peak_if_radiative_eV": null, "emission_width_at_300_K_eV": null}}, "ground_state": {"method": "r²SCAN+rVV10", "program": "our DFT code", "energy_above_hull_meV_per_atom": 14, "magnetic_order": "none"}, "repeats": [{"of": "the study of a defect", "report": ["Where the record gives no value, any figure that this repeat has for it isn't a value either.", "With r²SCAN+rVV10, our DFT code recomputed the charge states that are stable or nearly so, on VASP's structures, with its own PAW files and elemental energies. The conditions of growth, the permittivity and HSE06's shift of the band edges weren't recomputed. Our DFT code's orbitals weren't examined, so VASP's runs decide which states count, and which of them move with a band edge. VASP's values are in brackets. Counting from the valence-band top, it has (+1/−1) at 0.27 eV (0.24 eV). The defect's formation energy in mid-gap is 2.45 eV (2.40 eV), and its emission peaks at 0.00 eV (0.00 eV). The light is that of the transition that was picked from VASP's levels, and its relaxation is 0.55 eV (0.57 eV)."], "run_times": {"this_calculation": ["Our DFT code, r²SCAN+rVV10 single point, 5 runs (1 k-point): from 30 s (47 atoms, charged cell) to 74 s (47 atoms, spin-polarised) on 4 vCPUs (Intel Xeon), summing to 4.0 min.", "pydefect, finite-size charge corrections, 3 runs: 2 s each on 4 vCPUs (AMD EPYC), summing to 6 s.", "Our DFT code, r²SCAN+rVV10 single point with band energies, 2 runs (4 atoms, 196 k-points): 9 s (bands at 4 k-points) and 11 s (bands at 26 k-points) on 4 vCPUs (Intel Xeon).", "Together these used 18 vCPU-minutes."]}}], "notes_on_the_results": {"notes": ["Aligned by the mean electrostatic potential, HSE06's valence-band top lies 0.17 eV below r²SCAN+rVV10's, and its conduction-band bottom 0.24 eV above r²SCAN+rVV10's, whose gap is 0.50 eV with the supercell's settings. These values leave out spin–orbit coupling, which narrows the ground state's gap by 0.20 eV. Unless it is said below, a deep level stays put while those edges move, so its depth changes by that edge's shift.", "The level (+1/−1) takes more than one electron at once (negative U), and there the charge 0 lies 0.12 eV higher.", "At a charge of +1, its 3 nearest Ga (at first 2.60 Å away) move by up to 0.5 Å outwards and 0.6 Å inwards, and its nearest Cd (at first 2.78 Å away) moves about 0.75 Å outwards. At a charge of −1, one Ga atom nearby moves 1.2 Å towards the site, and then has 1 S at 2.44 Å, 2 Ga at 2.66 Å and 2 Sb at 2.97 Å.", "At a charge of +3 it or the atoms near it can rearrange, but the best such structure that was found misses being stable by 0.48 eV where it comes nearest: its 3 nearest Ga (at first 2.60 Å away) move about 0.5 Å outwards, and its nearest Cd (at first 2.78 Å away) moves about 0.7 Å outwards.", "These energies put the crystal 14 meV per atom above its competing phases of other formulas, which is within the functional's error, so it is taken as level with them, which narrows the chemical potentials' range or fixes them.", "At a charge of +1 the defect can capture an electron from the conduction-band bottom, which frees 0.55 eV. The atoms then move, by 11.8 amu^½ Å in mass-weighted distance, and give 0.57 eV to phonons, which is more than that, so it gives off no light. Of that relaxation, 0.04 eV is the correction for the cell's size, mostly for the ions' polarisation beyond it. The motion and its forces are only those within the cell. By the forces that set off that motion, the phonons' mean energy is 11 meV, and so the Huang–Rhys factor is 50. The two states' parabolas cross 0.00 eV up, which is the classical barrier to capture without light. Any error in HSE06's gap passes into these energies. This capture is at the level (+1/0), 0.36 eV above the valence-band top and 0.55 eV below the conduction-band bottom. That isn't among the levels above, since the state at a charge of 0 misses being stable by 0.12 eV where it comes nearest. In that state, with one unpaired electron and 45% of the atoms' spin on two Ga, one Ga atom nearby moves 1.1 Å towards the site, and then has 1 S at 2.42 Å, 2 Sb at 2.87 Å and 2 Ga at 2.91 Å. Stiff modes rule the phonons' mean energy, so the Huang–Rhys factor is a lower bound. In our tests in GaN, this method's emission peaks were 0.15 to 0.9 eV too low.", "With the Fermi level at the valence-band top, S on Sb's site and a distant vacancy of S together cost 0.7 eV less, so there this vacancy may turn into such a pair."]}, "run_times": {"this_property": ["Our DFT code, r²SCAN single point, 2 runs (4 atoms): 6 s (108 k-points) and 8 s (392 k-points) on 4 vCPUs (AMD EPYC).", "Our DFT code, r²SCAN single point with band energies, 4 runs (4 atoms): from 5 s (196 k-points, bands at 4 k-points) to 13 s (242 k-points, bands at 150 k-points) on 4 vCPUs (AMD EPYC), summing to 32 s.", "Our DFT code, HSE06 single point with band energies (4 atoms, 196 k-points, bands at 1 k-point): 36 s on 16 vCPUs (AMD EPYC).", "Our DFT code, r²SCAN DFPT Γ-point phonons, permittivity and Born charges with their ground state (4 atoms, 392 k-points, further k-points of its own for the field's response): 1.7 min on 4 vCPUs (AMD EPYC).", "pydefect, finite-size charge corrections, 14 runs: 2 to 4 s each on 4 vCPUs, summing to 40 s.", "Its runs, timed or not, include those on the perfect crystal, and any on an element, but not those behind its hull of competing phases."]}}